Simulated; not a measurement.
{"formula": "HfZrSeS5", "space_group": "Pm", "property": "effective masses", "method": {"name": "r²SCAN+rVV10 without spin–orbit coupling or phonons, as the bare bands' conductivity masses, averaged over each edge's carriers at 300 K", "program": "The DFT code and BoltzTraP2 26.3.1", "known_error": "In our tests against HSE06 with spin–orbit coupling, r²SCAN's mean masses were 8% off for the electrons of 12 semiconductors and 13% off for the holes of nine, which were mostly too light."}, "notes": ["The layers lie in the ab plane.", "A carrier's mass is the harmonic mean over directions.", "The distance to the next band is the least at one k-point, among the states within 0.1 eV of the edge.", "Coordinates of k are in the reciprocal axes of the conventional cell.", "The remaining notes are on the crystal's structure and ground state.", "The gap in r²SCAN+rVV10 is typically 20 to 30% too narrow, by our tests."], "caution": "The crystal's structure or ground state is in some doubt; see the notes after the results.", "values": {"electron_mass_mₑ": 0.56, "electron_masses_by_direction_mₑ": {"at 2° from a": 0.32, "along b": 0.5, "at 2° from the normal to the ab plane": 4.4}, "electron_mass_within_layers_mₑ": 0.39, "electron_density_of_states_mass_mₑ": 1.7, "effective_density_of_conduction_states_at_300_K_per_cm3": 5.4e+19, "conduction_bottom_at": "zone-boundary point k = (0, 0, 0.5)", "distance_to_the_next_conduction_band_eV": 0.29, "hole_mass_mₑ": 0.8, "hole_masses_by_direction_mₑ": {"along b": 0.32, "along a": 2.4, "normal to the ab plane": 4.7}, "hole_mass_within_layers_mₑ": 0.57, "hole_density_of_states_mass_mₑ": 2.0, "effective_density_of_valence_states_at_300_K_per_cm3": 6.9e+19, "valence_top_at": "near k = (0.18, 0, 0.07)", "distance_to_the_next_valence_band_eV": 0.11}, "structure": {"cell": {"a": 5.131, "b": 3.636, "c": 9.22, "beta": 97.88}, "sites": [["Hf", "1a", 0, 0, 0], ["Zr", "1b", 0.4267, 0.5, 0.6975], ["Se", "1a", 0.1695, 0, 0.504], ["S", "1a", 0.4755, 0, 0.9024], ["S", "1a", 0.6064, 0, 0.5358], ["S", "1b", 0.246, 0.5, 0.1679], ["S", "1b", 0.8415, 0.5, 0.171], ["S", "1b", 0.9516, 0.5, 0.7989]], "relaxed_in": "r²SCAN+rVV10", "starting_structure": "a calculated one, made by putting other elements into a structure from the Materials Project or the Crystallography Open Database and relaxing it with the learned potential PET-OMat"}, "ground_state": {"method": "r²SCAN+rVV10", "program": "dft", "energy_above_hull_meV_per_atom": 10, "magnetic_order": "none"}, "notes_on_the_results": {"notes": ["The remaining notes are on the crystal's structure and ground state.", "The crystal's relaxation moved far from the starting structure."]}, "run_times": {"this_property": ["r²SCAN+rVV10 single point with band energies, 5 runs (8 atoms, 60 k-points): from 11 s (bands at 99 k-points) to 16 s (bands at 320 k-points) on 16 vCPUs (AMD EPYC), summing to 66 s.", "r²SCAN+rVV10 single point with band energies (8 atoms, 60 k-points, bands at 1 k-point): 13 s on 4 vCPUs (AMD EPYC).", "BoltzTraP2, band interpolation and Boltzmann transport (8 atoms, 6 bands, 605 irreducible k-points): 7 s on 4 vCPUs (Intel Xeon).", "Together these used 19 vCPU-minutes."]}}